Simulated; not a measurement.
{"formula": "Sr3InAs3", "space_group": "Pnma", "property": "orbital make-up of the electronic states", "method": {"name": "r²SCAN+rVV10, with Löwdin's projections of the states", "program": "our DFT code", "known_error": "In our tests on 61 crystals, our DFT code and VASP agreed within 0.05 eV on a centre and 1 point on a share nine times in ten, but another choice of orbitals often changes a share by 10 to 60% of itself, and typically moves a centre by 0.1 eV, or by 0.3 for an early metal's d and 0.7 for a metal's p."}, "notes": ["Our DFT code projects the states on free atoms' orbitals, made orthogonal by Löwdin's method, and our own script averages over energy, so counts and shares are approximate.", "A shell's centre is the mean energy of the middle 80% of its filled states, over all its element's atoms, and its marks are the means around their 10% and 90% points. Its count includes its share of the bonds, so a formally empty shell has one too.", "Energies are from the valence-band top, and states are counted down to −17 eV. A shell may have gaps between its marks, so its centre is a mean and needn't be a level. Weight in a distant band can pull a mark far out, and the centre too.", "The shares of the highest filled and the lowest empty state are means over any states that are degenerate with them. Those within 0.3 eV can differ, since a flatter band nearby can outweigh that state.", "The rest of the states lies in shells that aren't named, such as most elements' outer s, or in no orbital, as between the atoms. Most metals' empty p shells aren't projected on, so their neighbours' counts and shares take in part of that weight.", "The empty d shell of Sr is projected on for the shares, and not for the counts.", "The d shell of Sr is wide enough to take in part of the neighbours' states, so its weight in the filled states can be too high.", "These states are calculated without spin–orbit coupling, which would split In 5p."], "caution": "The crystal's structure or ground state is in some doubt; see the notes after the results.", "values": {"filled_shells": {"In 5s": {"electrons_per_atom": 1.1, "centre_eV": -6.15, "lower_mark_eV": -10.7, "upper_mark_eV": -4.6}, "In 5p": {"electrons_per_atom": 1.9, "centre_eV": null, "lower_mark_eV": null, "upper_mark_eV": -1.7}, "As 4s": {"electrons_per_atom": 1.7, "centre_eV": -9.87, "lower_mark_eV": -10.8, "upper_mark_eV": -7.4}, "As 4p": {"electrons_per_atom": 4.5, "centre_eV": -1.61, "lower_mark_eV": -3.6, "upper_mark_eV": -0.6}}, "shares_within_0.3_eV_of_the_valence_band_top_percent": {"As 4p": 84, "Sr 4d": 12, "In 5p": 1, "the rest": 3}, "shares_within_0.3_eV_of_the_conduction_band_bottom_percent": {"Sr 4d": 25, "As 4p": 19, "In 5s": 19, "In 5p": 16, "As 4s": 10, "the rest": 11}, "shares_of_the_highest_filled_state_percent": {"As 4p": 89, "Sr 4d": 9, "the rest": 2}, "shares_of_the_lowest_empty_state_percent": {"As 4s": 23, "As 4p": 19, "In 5s": 16, "In 5p": 13, "Sr 4d": 6, "the rest": 23}}, "structure": {"cell": {"a": 13.039, "b": 4.442, "c": 14.126}, "sites": [["Sr", "4c", 0.0689, 0.25, 0.1069], ["Sr", "4c", 0.2733, 0.25, 0.2901], ["Sr", "4c", 0.3536, 0.25, 0.0014], ["In", "4c", 0.0562, 0.25, 0.7014], ["As", "4c", 0.0462, 0.25, 0.3562], ["As", "4c", 0.1008, 0.25, 0.8873], ["As", "4c", 0.2468, 0.25, 0.6253]], "relaxed_in": "r²SCAN+rVV10", "starting_structure": "a calculated one from the Alexandria database"}, "ground_state": {"method": "r²SCAN+rVV10", "program": "our DFT code", "energy_above_hull_meV_per_atom": 0, "magnetic_order": "none"}, "notes_on_the_results": {"notes": ["Part of In 5p lies far down, among the s bands, which pull its lower mark down to −10.1 eV, and can pull its centre too, which comes out at −4.17 eV, so neither is given as a value.", "The remaining notes are on the crystal's structure and ground state.", "Learned potentials relaxed some other structures of this formula and put them higher, and DFT didn't calculate them, so one may still be lower.", "At its size, the gap in r²SCAN+rVV10 is typically 20 to 40% too narrow, by our tests, and can be under half the real one."]}, "run_times": {"this_property": ["Our DFT code, r²SCAN+rVV10 single point with density of states, 2 runs (28 atoms, 63 k-points, 260-point k-mesh for the density of states): 1.9 to 2.3 min each on 16 vCPUs (AMD EPYC).", "Of these, the runs added for the analysis of the shells (methods run: r²SCAN+rVV10) used 31 vCPU-minutes.", "Of these, the runs added for the analysis of the band edges (methods run: r²SCAN+rVV10) used 36 vCPU-minutes.", "A calculation may also rest on runs that weren't added for it."]}}